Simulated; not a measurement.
{"material": "amorphous Ta₀.₈La₀.₂O₂.₃ on Ge", "family": "amorphous insulators on silicon, germanium and other cubic channels", "design": {"channel": "Ge", "host": "Ta", "guest": "La", "share": 0.2, "nitrogen": 0}, "what": "one periodic stack of amorphous Ta₀.₈La₀.₂O₂.₃ and Ge(001), with two interfaces", "formula": "La7Ta29Ge88O99", "method": "A stack is periodic, with two abrupt interfaces on Ge(001), and has no native oxide, interlayer, hydrogen or fixed charge. The insulator has just enough extra anions to take the electrons of the faces' cut bonds. The insulator was melted and quenched between the faces by the learned potential PET-MAD, with every mass set to 25 u, under restraints that keep the channel whole, its back bonds free of anions, the anions apart and the film unpolarised. Then r²SCAN relaxed it for up to about eight steps at one k-point, with the channel's inner planes held, and lined up the two sides by the potentials at their atoms. The insulator's edges are medians over 6 cells of the glass alone, which PET-MAD quenched and r²SCAN relaxed. They are from PBE0 with 1/ε∞ of exact exchange, in one snapshot of PET-MAD's zero-point and 300 K vibrations. The channel's edges are HSE06's at r²SCAN's lattice, with the valence edge raised as spin–orbit coupling raises r²SCAN's. The code is our DFT code, but for the channel's lattice and spin–orbit shift and the glass's ε∞, which are VASP's.", "check_against_measurements": {"summary": "This method failed its check, against internal photoemission from one group on 12 channels and photoemission from seven groups on silicon. Between channels, a change in the insulator's conduction edge over the channel's valence edge was 0.68 eV off (root mean square), where 0.5 was allowed and predicting no change gives 0.70. A change of insulator was 0.69 eV off for electrons, against 0.64, and 0.87 for holes, against 0.92. Without silica, both were about twice as far off as predicting no change. Against internal photoemission, the conduction edges of insulators other than silica lay 0.5 eV too low on silicon, on average, and 0.5 eV too high on germanium. Barriers for holes were 0.7 eV too high on average, and Al₂O₃'s and HfO₂'s on silicon 0.9 to 2.3 eV too high. Nine of the alloy channels weren't compared, SiGe among them. The channel's gap, which the barrier for electrons subtracts, is unchecked, as are the density, the permittivity and the bonds.", "properties": {}}, "caveats": ["The potential feels no long-range field, and it sets where the ions near the interface end up, and so the interface's dipole. Melting eight pairs again in r²SCAN moved their mean barriers by up to 0.7 eV, and the standard errors leave that out.", "A stack has a gap if r²SCAN gives it over 0.3 eV at its one k-point. The others are averaged in, and the mean is unsound if they are the majority.", "By our own rule, a cell is partly crystallised if its cations' strongest Bragg peak is over half a perfect crystal's. Glassy ones have 0.15 to 0.4 of it, and some lie between.", "The hybrid's gaps of these glasses can miss those of real films by about 2 eV either way. Silica's is 9.9 eV against a measured 8.9 (Afanas'ev and Stesmans, 2000)."], "this_stack": {"electron_barrier_ev": 1.858, "hole_barrier_ev": 3.214, "r2scan_gap_at_one_k_point_ev": 0.99}, "mean_of_all_stacks": {"electron_barrier_ev": 2.191, "hole_barrier_ev": 2.88, "percent_with_a_gap": 100.0}, "partly_crystallised": false, "strongest_bragg_peak_of_the_cations": 0.195, "mean_atom_of_the_channel_faces": {"bonds_to_insulator_anions": 2.125, "bonds_to_insulator_cations": 0.0, "bonds_along_the_face": 0.0, "share_with_under_four_bonds": 0.0}, "largest_force_left_ev_angstrom": 0.231, "quench_ps": 13.8, "structure_from_learned_potential": {"lattice_angstrom": [[11.361, 0.0, 0.0], [0.0, 11.361, 0.0], [0.0, 0.0, 32.644]], "sites_fractional": [["Ge", 0.0281, 0.0068, 0.432], ["Ge", 0.2181, 0.2237, 0.4308], ["Ge", 0.9769, 0.4731, 0.4321], ["Ge", 0.266, 0.7629, 0.4398], ["Ge", 0.4734, 0.9701, 0.4314], ["Ge", 0.7724, 0.2659, 0.4351], ["Ge", 0.5232, 0.5126, 0.4338], ["Ge", 0.724, 0.7268, 0.4325], ["Ge", 0.1149, 0.3663, 0.3886], ["Ge", 0.3693, 0.1195, 0.3912], ["Ge", 0.1356, 0.868, 0.3905], ["Ge", 0.3713, 0.6199, 0.3947], ["Ge", 0.6289, 0.3708, 0.3913], ["Ge", 0.8758, 0.1171, 0.3934], ["Ge", 0.6177, 0.8674, 0.3897], ["Ge", 0.8723, 0.6214, 0.3915], ["Ge", 0.9924, 0.2426, 0.3468], ["Ge", 0.2499, 0.9977, 0.3466], ["Ge", 0.9996, 0.7483, 0.3495], ["Ge", 0.2469, 0.4969, 0.3499], ["Ge", 0.4982, 0.2474, 0.3496], ["Ge", 0.7469, 0.9968, 0.3495], ["Ge", 0.4928, 0.7427, 0.3479], ["Ge", 0.749, 0.4987, 0.3475], ["Ge", 0.125, 0.125, 0.3045], ["Ge", 0.375, 0.375, 0.3045], ["Ge", 0.125, 0.625, 0.3045], ["Ge", 0.375, 0.875, 0.3045], ["Ge", 0.625, 0.125, 0.3045], ["Ge", 0.875, 0.375, 0.3045], ["Ge", 0.625, 0.625, 0.3045], ["Ge", 0.875, 0.875, 0.3045], ["Ge", 0.0, 0.0, 0.261], ["Ge", 0.25, 0.25, 0.261], ["Ge", 0.0, 0.5, 0.261], ["Ge", 0.25, 0.75, 0.261], ["Ge", 0.5, 0.0, 0.261], ["Ge", 0.75, 0.25, 0.261], ["Ge", 0.5, 0.5, 0.261], ["Ge", 0.75, 0.75, 0.261], ["Ge", 0.125, 0.375, 0.2175], ["Ge", 0.375, 0.125, 0.2175], ["Ge", 0.125, 0.875, 0.2175], ["Ge", 0.375, 0.625, 0.2175], ["Ge", 0.625, 0.375, 0.2175], ["Ge", 0.875, 0.125, 0.2175], ["Ge", 0.625, 0.875, 0.2175], ["Ge", 0.875, 0.625, 0.2175], ["Ge", 0.0, 0.25, 0.174], ["Ge", 0.25, 0.0, 0.174], ["Ge", 0.0, 0.75, 0.174], ["Ge", 0.25, 0.5, 0.174], ["Ge", 0.5, 0.25, 0.174], ["Ge", 0.75, 0.0, 0.174], ["Ge", 0.5, 0.75, 0.174], ["Ge", 0.75, 0.5, 0.174], ["Ge", 0.125, 0.125, 0.1305], ["Ge", 0.375, 0.375, 0.1305], ["Ge", 0.125, 0.625, 0.1305], ["Ge", 0.375, 0.875, 0.1305], ["Ge", 0.625, 0.125, 0.1305], ["Ge", 0.875, 0.375, 0.1305], ["Ge", 0.625, 0.625, 0.1305], ["Ge", 0.875, 0.875, 0.1305], ["Ge", 0.9913, 0.0046, 0.0858], ["Ge", 0.2544, 0.2482, 0.0894], ["Ge", 0.9935, 0.5073, 0.0871], ["Ge", 0.2512, 0.7533, 0.0872], ["Ge", 0.505, 0.9972, 0.0854], ["Ge", 0.7517, 0.2501, 0.0844], ["Ge", 0.4986, 0.504, 0.0884], ["Ge", 0.7486, 0.7576, 0.0825], ["Ge", 0.1202, 0.3721, 0.0522], ["Ge", 0.3847, 0.1336, 0.0448], ["Ge", 0.1231, 0.876, 0.0457], ["Ge", 0.3788, 0.6318, 0.0445], ["Ge", 0.6245, 0.3862, 0.0448], ["Ge", 0.8649, 0.1206, 0.0365], ["Ge", 0.6155, 0.8769, 0.0354], ["Ge", 0.8815, 0.6328, 0.0383], ["Ge", 0.0279, 0.2389, 0.0028], ["Ge", 0.2257, 0.032, 0.0099], ["Ge", 0.0074, 0.7675, 0.9925], ["Ge", 0.2539, 0.4855, 0.0113], ["Ge", 0.4768, 0.29, 0.0009], ["Ge", 0.6934, 0.0522, 0.9854], ["Ge", 0.518, 0.6869, 0.9878], ["Ge", 0.7399, 0.5148, 0.9984], ["O", 0.0713, 0.8805, 0.8914], ["O", 0.5141, 0.3127, 0.9473], ["O", 0.8258, 0.8124, 0.889], ["O", 0.6527, 0.2031, 0.8157], ["O", 0.072, 0.4519, 0.5486], ["O", 0.2572, 0.3144, 0.724], ["O", 0.9103, 0.9906, 0.5397], ["Ta", 0.635, 0.854, 0.5779], ["Ta", 0.2129, 0.7246, 0.7159], ["O", 0.9807, 0.4128, 0.7294], ["Ta", 0.6802, 0.3026, 0.9243], ["O", 0.9603, 0.885, 0.7686], ["La", 0.9996, 0.7073, 0.6159], ["O", 0.4904, 0.7875, 0.9458], ["O", 0.7496, 0.4918, 0.6973], ["O", 0.1489, 0.6721, 0.6671], ["La", 0.6667, 0.5067, 0.8278], ["O", 0.2806, 0.313, 0.4687], ["O", 0.3428, 0.3678, 0.9934], ["O", 0.6211, 0.1143, 0.7408], ["Ta", 0.7706, 0.1648, 0.8507], ["La", 0.4733, 0.9748, 0.7651], ["Ta", 0.3671, 0.3712, 0.5144], ["Ta", 0.4782, 0.3847, 0.6231], ["O", 0.4662, 0.5574, 0.9588], ["O", 0.7771, 0.3162, 0.6455], ["O", 0.6044, 0.6962, 0.8614], ["O", 0.1691, 0.6635, 0.5748], ["O", 0.2527, 0.2884, 0.5489], ["O", 0.4081, 0.5861, 0.8761], ["O", 0.7488, 0.9934, 0.8441], ["O", 0.6249, 0.62, 0.4514], ["O", 0.8758, 0.5544, 0.7972], ["O", 0.6115, 0.9951, 0.5496], ["Ta", 0.2533, 0.199, 0.7623], ["O", 0.3715, 0.7916, 0.7197], ["La", 0.6266, 0.1224, 0.6709], ["O", 0.5365, 0.0456, 0.9615], ["Ta", 0.7976, 0.2786, 0.5894], ["O", 0.3829, 0.9464, 0.8867], ["O", 0.9231, 0.1777, 0.8219], ["O", 0.2846, 0.5219, 0.5221], ["O", 0.4195, 0.1932, 0.775], ["La", 0.1391, 0.4471, 0.6846], ["O", 0.7691, 0.7889, 0.4801], ["Ta", 0.8434, 0.4746, 0.7465], ["Ta", 0.0883, 0.7018, 0.8881], ["O", 0.6673, 0.153, 0.898], ["Ta", 0.4321, 0.7361, 0.8423], ["O", 0.0087, 0.7145, 0.8381], ["O", 0.1193, 0.991, 0.8173], ["O", 0.0833, 0.1332, 0.7417], ["O", 0.5491, 0.0346, 0.4724], ["Ta", 0.4312, 0.9386, 0.9408], ["O", 0.6081, 0.4781, 0.6293], ["La", 0.365, 0.6345, 0.5896], ["O", 0.9395, 0.2453, 0.5618], ["O", 0.963, 0.905, 0.9696], ["O", 0.4661, 0.2251, 0.517], ["O", 0.7817, 0.7678, 0.8025], ["O", 0.9412, 0.0817, 0.8912], ["O", 0.6114, 0.89, 0.6331], ["O", 0.2454, 0.7474, 0.8778], ["O", 0.5461, 0.8712, 0.8252], ["Ta", 0.106, 0.2999, 0.5734], ["O", 0.4743, 0.9886, 0.6906], ["Ta", 0.1347, 0.4098, 0.9223], ["O", 0.5228, 0.411, 0.7908], ["O", 0.6646, 0.2231, 0.5632], ["O", 0.1063, 0.1243, 0.5869], ["Ta", 0.9461, 0.7204, 0.782], ["O", 0.6461, 0.8383, 0.7161], ["Ta", 0.5993, 0.1369, 0.5151], ["O", 0.0291, 0.3369, 0.9599], ["O", 0.0886, 0.5331, 0.8879], ["Ta", 0.7871, 0.4984, 0.6394], ["Ta", 0.9632, 0.0456, 0.5909], ["Ta", 0.218, 0.9285, 0.8614], ["O", 0.0986, 0.6971, 0.7592], ["O", 0.8287, 0.1116, 0.6165], ["O", 0.7885, 0.8061, 0.5642], ["O", 0.3823, 0.7926, 0.6339], ["O", 0.9509, 0.5189, 0.6425], ["O", 0.1215, 0.1175, 0.4544], ["Ta", 0.7037, 0.6877, 0.7075], ["Ta", 0.706, 0.8324, 0.8454], ["O", 0.8708, 0.6664, 0.7297], ["O", 0.786, 0.324, 0.8764], ["O", 0.0331, 0.7014, 0.9431], ["O", 0.5507, 0.3274, 0.7116], ["O", 0.3742, 0.8695, 0.4548], ["O", 0.9944, 0.9095, 0.618], ["Ta", 0.4357, 0.4662, 0.9133], ["O", 0.7098, 0.2083, 0.974], ["O", 0.9769, 0.907, 0.4699], ["O", 0.2929, 0.3761, 0.9072], ["O", 0.497, 0.2264, 0.6335], ["O", 0.3201, 0.8617, 0.8184], ["O", 0.7142, 0.2081, 0.4815], ["O", 0.195, 0.0821, 0.8817], ["O", 0.4441, 0.4225, 0.5684], ["O", 0.1311, 0.3408, 0.6256], ["Ta", 0.5819, 0.2689, 0.764], ["O", 0.1742, 0.2341, 0.8111], ["O", 0.5478, 0.6614, 0.6821], ["O", 0.6543, 0.6029, 0.7548], ["O", 0.0495, 0.5411, 0.4724], ["O", 0.7439, 0.3589, 0.7683], ["O", 0.8753, 0.3707, 0.4539], ["O", 0.7993, 0.4439, 0.5818], ["O", 0.1343, 0.1342, 0.9841], ["La", 0.4625, 0.5189, 0.7307], ["O", 0.2054, 0.7169, 0.4861], ["Ta", 0.0997, 0.9797, 0.7564], ["Ta", 0.4857, 0.8286, 0.6748], ["Ta", 0.9011, 0.9387, 0.9171], ["O", 0.4816, 0.4463, 0.4799], ["O", 0.7613, 0.9852, 0.9419], ["O", 0.0695, 0.2996, 0.8819], ["Ta", 0.1298, 0.5945, 0.5212], ["O", 0.7543, 0.4361, 0.9521], ["O", 0.5765, 0.4151, 0.8871], ["O", 0.2902, 0.9484, 0.9681], ["O", 0.1414, 0.8843, 0.7122], ["O", 0.437, 0.6556, 0.7967], ["O", 0.7695, 0.6696, 0.6491], ["O", 0.6682, 0.6506, 0.9843], ["O", 0.2721, 0.0279, 0.7569], ["O", 0.5287, 0.7436, 0.563], ["Ta", 0.8931, 0.8373, 0.5143], ["O", 0.1895, 0.5214, 0.9633], ["Ta", 0.0672, 0.1655, 0.8518], ["O", 0.3613, 0.473, 0.6489], ["O", 0.9887, 0.7155, 0.5314], ["O", 0.2678, 0.5706, 0.7273]]}, "structure_after_r2scan": {"lattice_angstrom": [[11.361, 0.0, 0.0], [0.0, 11.361, 0.0], [0.0, 0.0, 32.644]], "sites_fractional": [["Ge", 0.0337, 0.0104, 0.4315], ["Ge", 0.2228, 0.2237, 0.4294], ["Ge", 0.9782, 0.4707, 0.4309], ["Ge", 0.2705, 0.762, 0.4382], ["Ge", 0.4736, 0.9674, 0.4294], ["Ge", 0.7762, 0.2651, 0.4347], ["Ge", 0.5288, 0.5133, 0.4353], ["Ge", 0.7261, 0.7277, 0.4327], ["Ge", 0.1171, 0.3658, 0.3881], ["Ge", 0.3715, 0.1186, 0.3903], ["Ge", 0.1372, 0.8684, 0.3904], ["Ge", 0.3751, 0.6167, 0.3955], ["Ge", 0.6306, 0.3708, 0.3923], ["Ge", 0.8781, 0.1167, 0.3936], ["Ge", 0.6205, 0.8663, 0.3892], ["Ge", 0.874, 0.6222, 0.3922], ["Ge", 0.9934, 0.2425, 0.3463], ["Ge", 0.2505, 0.9976, 0.3458], ["Ge", 0.0002, 0.7491, 0.3489], ["Ge", 0.2486, 0.4974, 0.3491], ["Ge", 0.4999, 0.2486, 0.3489], ["Ge", 0.7484, 0.9975, 0.3488], ["Ge", 0.4936, 0.7415, 0.3476], ["Ge", 0.7498, 0.4991, 0.3476], ["Ge", 0.125, 0.125, 0.3045], ["Ge", 0.375, 0.375, 0.3045], ["Ge", 0.125, 0.625, 0.3045], ["Ge", 0.375, 0.875, 0.3045], ["Ge", 0.625, 0.125, 0.3045], ["Ge", 0.875, 0.375, 0.3045], ["Ge", 0.625, 0.625, 0.3045], ["Ge", 0.875, 0.875, 0.3045], ["Ge", 0.0, 0.0, 0.261], ["Ge", 0.25, 0.25, 0.261], ["Ge", 0.0, 0.5, 0.261], ["Ge", 0.25, 0.75, 0.261], ["Ge", 0.5, 0.0, 0.261], ["Ge", 0.75, 0.25, 0.261], ["Ge", 0.5, 0.5, 0.261], ["Ge", 0.75, 0.75, 0.261], ["Ge", 0.125, 0.375, 0.2175], ["Ge", 0.375, 0.125, 0.2175], ["Ge", 0.125, 0.875, 0.2175], ["Ge", 0.375, 0.625, 0.2175], ["Ge", 0.625, 0.375, 0.2175], ["Ge", 0.875, 0.125, 0.2175], ["Ge", 0.625, 0.875, 0.2175], ["Ge", 0.875, 0.625, 0.2175], ["Ge", 0.0, 0.25, 0.174], ["Ge", 0.25, 0.0, 0.174], ["Ge", 0.0, 0.75, 0.174], ["Ge", 0.25, 0.5, 0.174], ["Ge", 0.5, 0.25, 0.174], ["Ge", 0.75, 0.0, 0.174], ["Ge", 0.5, 0.75, 0.174], ["Ge", 0.75, 0.5, 0.174], ["Ge", 0.125, 0.125, 0.1305], ["Ge", 0.375, 0.375, 0.1305], ["Ge", 0.125, 0.625, 0.1305], ["Ge", 0.375, 0.875, 0.1305], ["Ge", 0.625, 0.125, 0.1305], ["Ge", 0.875, 0.375, 0.1305], ["Ge", 0.625, 0.625, 0.1305], ["Ge", 0.875, 0.875, 0.1305], ["Ge", 0.9869, 0.0092, 0.0863], ["Ge", 0.2532, 0.2493, 0.0898], ["Ge", 0.9921, 0.5094, 0.0879], ["Ge", 0.2492, 0.7543, 0.0879], ["Ge", 0.5034, 0.9967, 0.0854], ["Ge", 0.7515, 0.2506, 0.0844], ["Ge", 0.4977, 0.5051, 0.0884], ["Ge", 0.7457, 0.7581, 0.0834], ["Ge", 0.1179, 0.3731, 0.053], ["Ge", 0.384, 0.1347, 0.0445], ["Ge", 0.1211, 0.8825, 0.0479], ["Ge", 0.3774, 0.6338, 0.0449], ["Ge", 0.6252, 0.3871, 0.0444], ["Ge", 0.8619, 0.1238, 0.0346], ["Ge", 0.6162, 0.8773, 0.0353], ["Ge", 0.8785, 0.6367, 0.039], ["Ge", 0.0288, 0.2407, 0.0035], ["Ge", 0.2246, 0.0332, 0.0109], ["Ge", 0.9937, 0.7896, 0.9972], ["Ge", 0.2538, 0.4861, 0.0143], ["Ge", 0.474, 0.2943, 0.0017], ["Ge", 0.6889, 0.0503, 0.9848], ["Ge", 0.5233, 0.6999, 0.9916], ["Ge", 0.74, 0.5156, 0.998], ["O", 0.0533, 0.898, 0.8916], ["O", 0.5111, 0.3213, 0.9475], ["O", 0.8605, 0.7932, 0.8934], ["O", 0.6733, 0.1672, 0.8093], ["O", 0.0772, 0.4479, 0.5478], ["O", 0.2696, 0.2913, 0.7241], ["O", 0.9406, 0.9768, 0.543], ["Ta", 0.6417, 0.8413, 0.5742], ["Ta", 0.2295, 0.7024, 0.715], ["O", 0.9943, 0.4084, 0.7274], ["Ta", 0.6747, 0.3059, 0.9235], ["O", 0.9775, 0.8782, 0.7606], ["La", 0.0154, 0.6996, 0.6152], ["O", 0.49, 0.792, 0.9469], ["O", 0.771, 0.4839, 0.692], ["O", 0.1604, 0.6489, 0.6672], ["La", 0.685, 0.4946, 0.827], ["O", 0.2973, 0.3158, 0.4643], ["O", 0.3392, 0.369, 0.9936], ["O", 0.6409, 0.1149, 0.7315], ["Ta", 0.7796, 0.1644, 0.8506], ["La", 0.5124, 0.9792, 0.7635], ["Ta", 0.3751, 0.3635, 0.513], ["Ta", 0.4904, 0.3724, 0.6253], ["O", 0.4614, 0.5658, 0.9618], ["O", 0.8044, 0.3086, 0.6411], ["O", 0.6487, 0.6851, 0.8635], ["O", 0.1799, 0.6591, 0.573], ["O", 0.248, 0.2711, 0.5403], ["O", 0.4248, 0.6081, 0.8795], ["O", 0.7937, 0.9856, 0.8596], ["O", 0.6262, 0.6242, 0.4531], ["O", 0.8865, 0.5534, 0.7936], ["O", 0.6152, 0.9828, 0.5468], ["Ta", 0.2721, 0.1801, 0.7638], ["O", 0.395, 0.7519, 0.7189], ["La", 0.6418, 0.0887, 0.6621], ["O", 0.5295, 0.0481, 0.9639], ["Ta", 0.8079, 0.2679, 0.5851], ["O", 0.3782, 0.9516, 0.8879], ["O", 0.9365, 0.1697, 0.8244], ["O", 0.2914, 0.5134, 0.5217], ["O", 0.4449, 0.1831, 0.7727], ["La", 0.1597, 0.4256, 0.6838], ["O", 0.7766, 0.7932, 0.4795], ["Ta", 0.8556, 0.47, 0.743], ["Ta", 0.0376, 0.7181, 0.8934], ["O", 0.6655, 0.1587, 0.895], ["Ta", 0.4765, 0.7275, 0.8417], ["O", 0.0094, 0.7139, 0.8347], ["O", 0.1469, 0.934, 0.8137], ["O", 0.112, 0.1109, 0.7428], ["O", 0.5507, 0.0328, 0.4702], ["Ta", 0.4268, 0.9408, 0.9417], ["O", 0.6238, 0.4619, 0.6255], ["La", 0.3727, 0.618, 0.5872], ["O", 0.9517, 0.2344, 0.5597], ["O", 0.9514, 0.9235, 0.971], ["O", 0.4734, 0.2197, 0.5164], ["O", 0.8032, 0.7809, 0.8012], ["O", 0.949, 0.1121, 0.9002], ["O", 0.617, 0.878, 0.6297], ["O", 0.2012, 0.7478, 0.888], ["O", 0.5819, 0.8725, 0.8299], ["Ta", 0.1174, 0.2971, 0.5717], ["O", 0.4867, 0.9657, 0.6918], ["Ta", 0.122, 0.4317, 0.9255], ["O", 0.542, 0.3971, 0.7908], ["O", 0.6697, 0.2071, 0.5633], ["O", 0.1107, 0.1297, 0.597], ["Ta", 0.9618, 0.7161, 0.7794], ["O", 0.6694, 0.828, 0.7124], ["Ta", 0.6048, 0.1284, 0.5133], ["O", 0.027, 0.3369, 0.9596], ["O", 0.0399, 0.5463, 0.8969], ["Ta", 0.8046, 0.4878, 0.6335], ["Ta", 0.9769, 0.0362, 0.5951], ["Ta", 0.2209, 0.9052, 0.8641], ["O", 0.1182, 0.6924, 0.7597], ["O", 0.8333, 0.0985, 0.6149], ["O", 0.7981, 0.8021, 0.5627], ["O", 0.3894, 0.7764, 0.6338], ["O", 0.9679, 0.5054, 0.6358], ["O", 0.1261, 0.1207, 0.4546], ["Ta", 0.728, 0.6787, 0.7025], ["Ta", 0.7385, 0.8239, 0.849], ["O", 0.8918, 0.6596, 0.7254], ["O", 0.7822, 0.3271, 0.8714], ["O", 0.0295, 0.7159, 0.9517], ["O", 0.5598, 0.3375, 0.7105], ["O", 0.3751, 0.87, 0.4545], ["O", 0.0048, 0.9026, 0.6244], ["Ta", 0.4376, 0.4778, 0.916], ["O", 0.7006, 0.2081, 0.9722], ["O", 0.9866, 0.9081, 0.4698], ["O", 0.2861, 0.4138, 0.908], ["O", 0.5102, 0.2134, 0.6358], ["O", 0.3424, 0.8177, 0.8288], ["O", 0.7219, 0.2025, 0.4815], ["O", 0.1869, 0.0684, 0.8788], ["O", 0.4386, 0.4037, 0.5714], ["O", 0.1762, 0.3535, 0.6191], ["Ta", 0.6014, 0.2667, 0.759], ["O", 0.1909, 0.2166, 0.8124], ["O", 0.5716, 0.6496, 0.6777], ["O", 0.6824, 0.5912, 0.75], ["O", 0.0576, 0.5323, 0.4713], ["O", 0.7597, 0.3503, 0.7663], ["O", 0.8764, 0.3713, 0.4541], ["O", 0.8066, 0.4324, 0.5762], ["O", 0.1345, 0.1358, 0.985], ["La", 0.4783, 0.5233, 0.7314], ["O", 0.2119, 0.7109, 0.4846], ["Ta", 0.1278, 0.9547, 0.7551], ["Ta", 0.4974, 0.8077, 0.6732], ["Ta", 0.9003, 0.9604, 0.9165], ["O", 0.4925, 0.446, 0.4824], ["O", 0.7495, 0.9814, 0.9406], ["O", 0.0891, 0.3153, 0.8814], ["Ta", 0.137, 0.5887, 0.5191], ["O", 0.7564, 0.4337, 0.9516], ["O", 0.5765, 0.4214, 0.8876], ["O", 0.2853, 0.9465, 0.9689], ["O", 0.1793, 0.8683, 0.7099], ["O", 0.4941, 0.6404, 0.7972], ["O", 0.7915, 0.6605, 0.644], ["O", 0.6685, 0.6491, 0.9829], ["O", 0.3034, 0.01, 0.7609], ["O", 0.5375, 0.7266, 0.5616], ["Ta", 0.9055, 0.8332, 0.5133], ["O", 0.1778, 0.5289, 0.9689], ["Ta", 0.0779, 0.1759, 0.856], ["O", 0.3844, 0.4688, 0.6532], ["O", 0.997, 0.7073, 0.5295], ["O", 0.2758, 0.5481, 0.7299]]}, "definitions": "The barrier for holes is the channel's valence edge less the insulator's, and that for electrons is the insulator's conduction edge less the channel's. By our own rule, the glass's valence edge passes over one filled level for every 20 anions, which in oxides usually puts it 0.2 to 0.7 eV under the highest, and with nitrogen can put it further. Its conduction edge passes over up to as many empty levels that are spread over fewer than ten atoms.", "run_times": ["r²SCAN and HSE06 on the channel's crystal in our DFT code (8 atoms): 44 s on 16 vCPUs (Intel Xeon).", "melt, quench and vibrations of the glass with PET-MAD, 6 runs (99 atoms): 1,501 to 2,446 s each on 4 vCPUs (AMD EPYC).", "r²SCAN relaxation of the glass in our DFT code, 6 runs (99 atoms): 170 to 598 s each on 16 vCPUs (AMD EPYC, Intel Xeon).", "levels of the glass in our DFT code, once with HSE06 and twice with dielectric-dependent PBE0, 6 runs (99 atoms): 294 to 474 s each on 16 vCPUs (AMD EPYC, Intel Xeon).", "melt and quench of the insulator on the channel with PET-MAD, 10 runs (223 atoms): 635 to 1,416 s each on 16 vCPUs (AMD EPYC, Intel Xeon).", "r²SCAN relaxation of the stack in our DFT code, 10 runs (223 atoms): 253 to 836 s each on 16 vCPUs (AMD EPYC, Intel Xeon)."]}